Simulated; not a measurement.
{"formula": "LiMn2(PO4)2·2H2O", "space_group": "P1", "property": "refractive index and optical absorption", "method": {"name": "r²SCAN+U by independent particles, moved to HSE06's gap, without excitons, local fields, phonons or spin–orbit coupling", "program": "dft", "known_error": "We have no test on magnets, and in our tests on 54 other crystals with direct gaps over 1.2 eV, it missed the refractive index measured below the gap by 3% on average."}, "notes": ["The onsets share the error of HSE06's gap. In our tests on 44 magnetic insulators of 3d metals, HSE06 missed the measured gap, mostly an edge of absorption, by 0.7 eV on average, and was usually too wide.", "The remaining notes are on the crystal's structure and ground state.", "In our tests on oxides of divalent Mn or Ni, the gap in r²SCAN with a U was mostly too narrow, by up to 1.8 eV.", "r²SCAN+U can choose the wrong magnetic order, or give one to a crystal that really has none."], "caution": "Some of these results are doubtful; see the notes after them.", "structure": {"cell": {"a": 5.01, "b": 5.445, "c": 7.58, "alpha": 104.21, "beta": 104.46, "gamma": 98.65}, "sites": [["Li", "1a", 0.0006, 0.0072, 0.0023], ["Mn", "1a", 0.4184, 0.6218, 0.0834], ["Mn", "1a", 0.8947, 0.1088, 0.5772], ["H", "1a", 0.0165, 0.6363, 0.7595], ["H", "1a", 0.7956, 0.5593, 0.3802], ["H", "1a", 0.8312, 0.471, 0.8581], ["H", "1a", 0.9795, 0.7462, 0.2975], ["P", "1a", 0.3236, 0.1899, 0.3357], ["P", "1a", 0.4806, 0.0534, 0.8261], ["O", "1a", 0.012, 0.4992, 0.8216], ["O", "1a", 0.1486, 0.9767, 0.7633], ["O", "1a", 0.1977, 0.2545, 0.5023], ["O", "1a", 0.215, 0.8986, 0.221], ["O", "1a", 0.2316, 0.3402, 0.1942], ["O", "1a", 0.5815, 0.3475, 0.9157], ["O", "1a", 0.5887, 0.9652, 0.6518], ["O", "1a", 0.5951, 0.9089, 0.9674], ["O", "1a", 0.6515, 0.2626, 0.4168], ["O", "1a", 0.81, 0.7207, 0.3429]], "relaxed_in": "r²SCAN+U (U = 1.7 eV on Mn)", "starting_structure": "a calculated one from the Materials Project"}, "values": {"refractive_index_at_long_wavelengths": 1.69, "electronic_permittivity": 2.87, "refractive_index_at_589_nm": 1.74, "refractive_index_at_589_nm_by_polarisation": {"at 46° from b": 1.62, "at 42° from a": 1.79, "at 39° from c": 1.81}, "birefringence_at_long_wavelengths": 0.156, "birefringence_at_589_nm": 0.192, "abbe_number": null, "onset_of_direct_absorption_at_1_per_μm_eV": 2.33, "onset_above_band_gap_eV": 0.03, "onset_of_direct_absorption_at_10_per_μm_eV": 4.3, "direct_absorption_at_589_nm_per_μm": 0, "efficiency_of_an_ideal_solar_cell_0.5_μm_thick_by_direct_absorption_percent": 7.3}, "ground_state": {"method": "r²SCAN+U", "program": "dft", "energy_above_hull_meV_per_atom": 19, "magnetic_order": "antiferromagnetic"}, "notes_on_the_results": {"notes": ["Every transition is moved up by 1.34 eV, which makes the least direct gap 2.31 eV, as in HSE06. That is also its band gap, to within 0.02 eV.", "The transition across r²SCAN+U's least direct gap is forbidden or nearly so: its Kane energy 2|p|²/m is under 0.01 eV. No transition at that point up to 3.0 eV higher has a mean Kane energy of 1 eV.", "Some polarisation reaches 1 per μm at 2.31 eV, but from 2.61 to 2.92 eV none does, and only at 4.37 eV do they all. The first polarisation lies at 22° from a and the last at 39° from b, 90° apart. In between, the strongest absorption falls back to 0.00 per μm, at 2.74 eV.", "Up to 9 eV, the mean ε₂, smoothed by 0.1 eV, has 5 peaks, of which the lowest in energy and the most prominent are 0.22 at 2.5 eV, 1.4 at 4.4 eV, 1.0 at 5.7 eV and 0.96 at 6.3 eV.", "The mean index doesn't rise from 656 nm to 486, where it is 1.73 and 1.69, so it has no Abbe number.", "Sunlight (AM1.5G) offers 8.9 mA/cm² above the band gap of 2.30 eV, of which a film 500 nm thick on a mirror, with no reflection at its front, absorbs 4.0. With only the radiative loss of a perfect absorber with that gap, a film's efficiency would be 7.3%. That is as uncertain as the absorption near the edge.", "The shift exceeds the gap that it corrects, so the strength of the absorption near the edge is uncertain. Where that absorption is strong, the index is uncertain too, even at long wavelengths. In a magnet one shift for all transitions is crude, and those within an ion's own shell, which colour many such crystals, are missing.", "A weaker band lies below the main absorption, and the onset at 1 per μm may be either's."]}, "run_times": {"this_property": ["HSE06 single point with band energies (38 atoms, 24 k-points, bands at 6 k-points, spin-polarised): 2.5 min on 16 vCPUs (AMD EPYC).", "r²SCAN+U single point with independent-particle optics (38 atoms, 120 k-points, 30-point k-mesh for the optics, 219 bands, k·p interpolation between the k-points, spin-polarised): 3.5 min on 16 vCPUs (Intel Xeon).", "r²SCAN+U single point with independent-particle optics (38 atoms, 120 k-points, 1 k-point for the optics, 66 empty bands, spin-polarised): 4.5 min on 16 vCPUs (Intel Xeon).", "Together these used 2.8 vCPU-hours."]}}